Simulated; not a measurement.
{"formula": "AgGaSe2", "space_group": "I-42d", "property": "the electronic and static permittivities, Born charges and optical vibrations at Γ", "method": {"name": "the dielectric response, starting from the crystal as relaxed in PBE+D3", "program": "our DFT code", "as_run": ["Our DFT code calculated the response to a field and the vibrations at Γ by perturbation theory in PBE+D3, for the relaxed crystal. The k-mesh may be coarse for the vibrations. It wasn't refined further, since a small error in their forces would change the static permittivity by under 4%."], "in_general": "Perturbation theory gives the electronic permittivity and, except in most magnets, the Born charges. Where it can't take the ground state's functional, another stands in. Harmonic vibrations give the ions' part. Against measurements, r²SCAN's electronic permittivity was typically 5% off (HSE06's 2%), at worst 31% high or 66% low, and the top frequency 3%. Across 120 crystals, r²SCAN's static permittivity was typically 4% off below 20, and 21% above. Our DFT code gives the electrons' response and force constants. A repeat uses VASP. Our own scripts take slopes where runs give only forces or Berry phases, impose symmetry and sum rules, find the modes, and apply Gonze and Lee's formulas.", "caveats": ["In our tests r²SCAN's ε∞ was 7% above measurement in GaAs, but 29% in Cu₂O, whose band edge has d states."]}, "caution": "Some of these results are doubtful; see the notes after them.", "structure": {"cell": {"a": 5.98, "c": 11.033}, "sites": [["Ag", "4a", 0, 0, 0], ["Ga", "4b", 0, 0, 0.5], ["Se", "8d", 0.2776, 0.25, 0.125]], "relaxed_in": "PBE+D3", "starting_structure": "a measured one from the Crystallography Open Database"}, "values": {"electronic_permittivity": null, "static_permittivity": null, "refractive_index": null, "birefringence": null, "lowest_optical_vibration_at_Γ_in_cm⁻¹": null, "highest_vibration_at_Γ_without_the_longitudinal_shift_in_cm⁻¹": null, "highest_vibration_at_Γ_with_the_longitudinal_shift_in_cm⁻¹": null}, "notes_on_the_results": {"notes": ["Our DFT code calculated the response to a field and the vibrations at Γ by perturbation theory in PBE+D3, for the relaxed crystal. The k-mesh may be coarse for the vibrations. It wasn't refined further, since a small error in their forces would change the static permittivity by under 4%.", "This tool's values are printed only as calculated, and are too unsure to count as results. The response to a field didn't converge with the k-points. Our DFT code puts the error of ε∞ at 4.9.", "Electronic permittivity ε∞, with the ions held: 9.71 in the plane of a and b and 10.15 along c, with a mean of 9.85. Well below the gap and above the vibrations, the mean gives a refractive index of 3.139, and the birefringence is 0.070, with the higher index for a field along c. In PBE+D3, whose gaps are usually too narrow, the least direct gap is only 0.32 eV, so the index and the figures that follow from it may be too large. In our tests r²SCAN's ε∞ was 7% above measurement in GaAs, but 29% in Cu₂O, whose band edge has d states.", "Born charges in e, as means over directions: Ag +1.23, Ga +2.71, Se −1.97 (principal values −2.88, −1.72 and −1.31).", "Static permittivity, with the ions free and the cell held: 12.7 in the plane of a and b and 13.0 along c, with a mean of 12.8. Of the 2.96 that the ions add to the mean, 1.13 comes from the vibration at 236 cm⁻¹ (kinetic energy 61% Ga and 39% Se), 0.51 from that at 238 cm⁻¹ (59% Se and 41% Ga) and 0.45 from that at 153 cm⁻¹ (70% Se and 22% Ag). The lowest vibration that adds 0.1 or more is at 17 cm⁻¹ (63% Ag and 32% Se), and adds 0.29. The polar vibrations' mean frequency, weighted by what each adds and taken over inverse squares, is 52 cm⁻¹.", "Optical vibrations at Γ, without the longitudinal shift, in cm⁻¹: 17* (×2), 51*, 56, 77* (×2), 132* (×2), 153, 153*, 156, 163* (×2), 173, 198, 234, 236* (×2), 238*, 240* (×2). Those marked * are infrared-active. The lowest one's kinetic energy is 63% Ag and 32% Se, and the highest one's 52% Se and 48% Ga. With the field that a long polar wave brings, the highest frequency in any direction is 257 cm⁻¹, and that vibration's kinetic energy is 56% Ga and 43% Se.", "The lowest frequency is too near zero to tell whether the crystal would distort, since for such a vibration a real one under 20 cm⁻¹ can't be told from an imaginary one."], "on_the_method": {"caveats": ["This tool's values are printed only as calculated, and are too unsure to count as results.", "In PBE+D3, whose gaps are usually too narrow, the least direct gap is only 0.32 eV, so the index and the figures that follow from it may be too large.", "The lowest frequency is too near zero to tell whether the crystal would distort, since for such a vibration a real one under 20 cm⁻¹ can't be told from an imaginary one."]}}, "run_times": {"this_calculation": ["Our DFT code, PBE+D3 DFPT Γ-point phonons, permittivity and Born charges with their ground state (8 atoms, 200 k-points, 800-point k-mesh for the field's response in a reduced basis): 12 min on 16 vCPUs (Intel Xeon).", "Our DFT code, PBE+D3 DFPT permittivity and Born charges with their ground state (8 atoms, 800 k-points, 1,920-point k-mesh for the field's response in a reduced basis): 7.4 min on 32 vCPUs (AMD EPYC).", "Together these used 7.1 vCPU-hours."]}}